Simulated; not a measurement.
{"fragment": "cyclo[CCH(O)CH2CH2CHCHCH2CH2]", "formula": "C8H11O", "face": "Rh(100)", "about": "Part of a network of reactions for the thermal atomic layer deposition of Rh on itself. The slab was cut from the crystal at rev-vdW-DF2's lattice (a = 3.811 Å), and is 7.6 Å thick, with its lowest 60% of atoms held. In rev-vdW-DF2 its surface energy is 14% above that of the lowest face that was tried, (111). In rev-vdW-DF2's tests of this slab with Cl, CO and an adatom, a finer k-mesh than the energies' moved an energy of adsorption by up to 0.01 eV (0.6%), a wider cell (where the site was the same) by 0.007 eV (0.4%), and more held layers by 0.02 eV (1.1%), where the percentages are of those energies' mean size.", "method": "Plane-wave PAW DFT. rev-vdW-DF2 made the structures and vibrations, from starts that learned potentials proposed, and r²SCAN+rVV10, optB88-vdW and RPBE are single points on those structures. optB88-vdW is close kin to rev-vdW-DF2, so their agreement shows little, and RPBE has no dispersion, so it binds large fragments too weakly. A star marks what is adsorbed. Each fragment is alone in its cell on a clean face, where a film that grows is crowded and rough. Energies are electronic, with no zero-point energy unless they say so. The slab is Rh80, with its lowest 48 atoms held, in a cell of 1.16 nm² by 25 Å, with a dipole correction. Its k-mesh is 2×2 shifted for structures and 3×3 for energies, which are extrapolated from a Gaussian smearing of 0.2 eV. Each energy had a search for lower electronic states. rev-vdW-DF2's also tested for a magnet, and the other methods have spin only where it found one. Free molecules and solids were relaxed in rev-vdW-DF2 too, in cells and meshes of their own, and each method has one cutoff for them and the slab. Atoms count as bonded within 1.22 times the sum of their covalent radii plus 0.1 Å, and hollows of different stacking aren't told apart. Wavenumbers are with the slab held still, so by the reduced mass the stretch of a bond to one of its atoms is too low, by up to about half where that atom is much the lighter.", "search": "The learned potential PET-MAD relaxed 112 starts, which were made by docking it at random sites. It then tried 96 changes to the lowest. Another learned potential relaxed 144 more starts. DFT relaxed 2 of the proposed structures.", "known_errors": ["Against 9 binding energies of H, O and small molecules on Ru, Rh and Ir, derived from measurements, the mean absolute error was 0.33 eV (29% of the mean size) in rev-vdW-DF2, 0.49 (43%) in r²SCAN+rVV10, 0.33 (29%) in optB88-vdW and 0.29 (25%) in RPBE. In rev-vdW-DF2, all of them were too strong. RPBE's error is mostly that of NH₃ and two alkanes, which it binds too weakly or not at all. In rev-vdW-DF2, 7 differences between them of over 0.2 eV (0.61 on average) were 25% off, and 100% had the right sign. So rev-vdW-DF2 missed our pass mark (0.2 eV and 25%, with differences under 50% off and 85% right in sign). Trends between faces are barely tested. No measured case had a halogen, a precursor or a large ligand, or was on Mo or a compound.", "A random 75 early fragments were searched again, about three times as hard and from another seed. In rev-vdW-DF2 that found a state over 0.1 eV lower (3% of a mean formation energy) in 6 of them, by at most 0.8 eV. The larger ones among them had had about 50 to 65 starts on PET-MAD, where later ones have 112."], "first_starts_that_became_something_else_on_PET-MAD": {"cyclo[C(O)CH2CH2CHCHCH2CH2CH]*": 10, "cyclo[C(O)CCH2CH2CHCHCH2CH2]* + H*": 9, "cyclo[CCH(O)CH2CH2CHCCH2CH2]* + H*": 8, "cyclo[C(O)CCH2CH2CCHCH2CH2]* + 2 H*": 2, "others": 9}, "formation_energy_eV": {"reaction": "H2O(g) + 8 CH4(g) → cyclo[CCH(O)CH2CH2CHCHCH2CH2]* + 11.5 H2(g)", "rev-vdW-DF2": 6.26, "r²SCAN+rVV10": 6.77, "optB88-vdW": 6.27, "RPBE": 9.86, "range": "3.60 eV, 49% of their mean size (0.51 eV without RPBE)", "signs": "agree"}, "in_rev-vdW-DF2": {"bonded": "O to 2 Rh; C to 2 Rh (×2); C to 1 Rh; H to 1 Rh", "bonds_to_the_slab_Å": {"O1–Rh(s)": [2.07, 2.07], "C4–Rh(s)": [2.01, 2.08], "C11–Rh(s)": [2.21], "C13–Rh(s)": [2.13, 2.5], "H14–Rh(s)": [1.91]}, "own_bonds_Å": {"O1–C2": 1.43, "C2–C4": 1.51, "C4–C5": 1.52, "C5–C8": 1.54, "C8–C11": 1.52, "C11–C13": 1.44, "C13–H14": 1.15, "C13–C15": 1.52, "C2–C18": 1.54, "C15–C18": 1.53}, "bader_charge_e": -0.65, "bader_charges_e": {"O1": -0.95, "C2": 0.49, "C4": -0.2, "C5": 0.02, "C8": 0.05, "C11": -0.11, "C13": -0.13, "C15": 0.04, "C18": 0.04}, "work_function_eV": {"clean": 5.37, "with_it": 4.29}, "d_band_centre_of_the_bonded_atoms_when_clean_eV": -1.7, "largest_move_of_a_slab_atom_Å": 0.4, "wavenumbers_cm-1": "90 109 122 192 203 248 267 291 301 334 370 418 449 485 504 602 647 687 746 770 820 831 850 875 911 944 962 1008 1023 1029 1075 1095 1142 1161 1178 1199 1212 1224 1256 1268 1276 1296 1315 1324 1373 1388 1402 1416 1441 2395 2717 2785 2836 2854 2894 2914 2926 2951 2981 2991", "poses_and_their_eV_above_it_on_the_structures_mesh": [["O to 2 Rh; C to 2 Rh (×2); C to 1 Rh; H to 1 Rh", 0.0], ["O to 2 Rh; C to 2 Rh (×2); C to 1 Rh; H to 1 Rh", 0.27]], "structure_Å": "O1 0.00 0.00 1.57; C2 -0.12 -1.13 2.44; H3 -1.07 -0.98 3.00; C4 -0.24 -2.44 1.71; C5 -0.48 -3.62 2.65; H6 -1.11 -3.32 3.50; H7 -1.05 -4.41 2.11; C8 0.86 -4.24 3.11; H9 0.75 -5.33 3.18; H10 1.14 -3.88 4.11; C11 1.98 -3.92 2.14; H12 2.66 -4.78 1.93; C13 2.64 -2.64 2.07; H14 3.77 -2.76 1.91; C15 2.43 -1.44 2.98; H16 3.08 -1.56 3.86; H17 2.83 -0.56 2.43; C18 1.01 -1.12 3.48; H19 1.03 -0.11 3.93; H20 0.72 -1.81 4.29; Rh(s) -1.39 0.07 0.05; Rh(s) 1.43 0.04 0.07; Rh(s) -1.33 -2.62 0.03; Rh(s) 1.34 -2.74 0.38; Rh(s) 4.10 -2.64 0.03"}, "run_times": ["a search for a fragment's poses with the learned potential PET-MAD (100 atoms): 925 s on 16 vCPUs (AMD EPYC).", "relaxations with a learned potential, and not DFT (100 atoms): 28 s on one shared H100.", "rev-vdW-DF2 relaxation of a slab, 3 runs (80 to 100 atoms): 67 to 280 s each on 16 vCPUs (AMD EPYC, Intel Xeon).", "rev-vdW-DF2 single point on a slab, with a search for lower electronic states, 3 runs (80 to 100 atoms): 36 to 509 s each on 16 vCPUs (AMD EPYC).", "r²SCAN+rVV10 single point on a slab, with a search for lower electronic states, 2 runs (80 to 100 atoms): 157 to 301 s each on 16 vCPUs (AMD EPYC, Intel Xeon).", "optB88-vdW single point on a slab, with a search for lower electronic states, 2 runs (80 to 100 atoms): 83 to 129 s each on 16 vCPUs (AMD EPYC, Intel Xeon).", "RPBE single point on a slab, with a search for lower electronic states, 2 runs (80 to 100 atoms): 53 to 153 s each on 16 vCPUs (AMD EPYC, Intel Xeon).", "rev-vdW-DF2 force constants of an adsorbate by finite differences in the DFT code, 4 runs (100 atoms): 563 to 1,407 s each on 16 vCPUs (AMD EPYC, Intel Xeon)."]}